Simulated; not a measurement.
{"series": "Core levels after adsorption of SiH2Cl2 on bare silicides and aluminides", "what_changes": "the compound", "about": "These values are gathered from the members' own records, and the series may have further members that aren't given here. A pair of members is compared in the methods that have both. The methods disagree on it if two put it in opposite orders, each by more than any stated margin, and it's otherwise too close to tell if one is within that margin. Signs are counted likewise. A percentage is null where the mean size is within the margin. Agreement between methods doesn't show that they're right.", "quantities": [{"quantity": "Si 2p3/2 binding energy from the Fermi level, in eV", "methods_and_checks": ["Plane-wave PAW DFT in VASP 6.6.1, as the difference of total energies with and without a core hole, corrected on a surface for the hole's periodic images. Each functional takes the same structure, which r²SCAN+rVV10 in our DFT code relaxed, mostly from a learned potential's proposal. Each element's binding energies are tied to one measured line, so the functionals' agreement on their size shows little, and it's their changes between members that test them. The runs have a frozen core, and on our test molecules r²SCAN's 2p shifts of Al, Si, P and S were on average 6 to 7% larger than all-electron PySCF's, by up to 0.6 eV, and some metals' were off by as large a share or more. A small shift whose initial- and final-state parts nearly cancel can be off by a larger one. A member with unlike atoms of an element gives the sort that its note names. Unless the quantity names an element, that atom can be of another element from one member to the next, as the one that binds comes first. Outside metals each face has its own zero, its vacuum level, so a change of binding energy between faces includes that of their potentials, and spectra wouldn't show it as it stands. Members can differ in their site and coverage, and their own records have the known errors."], "members": [{"member": "bare C54-TiSi₂(001)", "note": "2p3/2 of Si in SiH2Cl2, bonded to 2 H and 2 Cl, and to Ti and 2 Si of the surface; its sort is unchecked against measurements", "r²SCAN": 101.03, "RPBE": 100.98, "PBEsol": 100.99}, {"member": "bare NiSi(010), in the setting Pnma, whose b is the shortest axis", "note": "2p3/2 of Si in SiH2Cl2, bonded to 2 H and 2 Cl, and to Si of the surface; its sort is unchecked against measurements", "r²SCAN": 100.61, "RPBE": 100.59, "PBEsol": 100.6}, {"member": "bare NiAl(110)", "note": "2p3/2 of Si in SiH2Cl2, bonded to 2 H and 2 Cl, and to 2 Ni of the surface; its own record has a doubt; its sort is unchecked against measurements", "r²SCAN": 101.46, "RPBE": 101.4, "PBEsol": 101.41}, {"member": "bare RuAl(110)", "note": "2p3/2 of Si in SiH2Cl2, bonded to 2 H and 2 Cl; its sort is unchecked against measurements", "r²SCAN": 102.48, "RPBE": 102.29, "PBEsol": 102.23}], "agreement": {"margin": 0.1, "all methods": {"on_each_member's_sign": {"agree": 4, "disagree": 0}, "on_each_pair's_order": {"agree": 6, "disagree": 0}}, "RPBE against r²SCAN": {"on_each_member's_sign": {"agree": 4, "disagree": 0}, "on_each_pair's_order": {"agree": 6, "disagree": 0}, "mean_difference": -0.08, "mean_absolute_difference_as_percent_of_the_mean_size": 0.1, "mean_absolute_difference_in_changes_between_members_as_percent_of_their_mean_size": 8.6}, "PBEsol against r²SCAN": {"on_each_member's_sign": {"agree": 4, "disagree": 0}, "on_each_pair's_order": {"agree": 6, "disagree": 0}, "mean_difference": -0.0875, "mean_absolute_difference_as_percent_of_the_mean_size": 0.1, "mean_absolute_difference_in_changes_between_members_as_percent_of_their_mean_size": 12.1}}}, {"quantity": "shift from free SiH2Cl2's Si bonded to 2 H and 2 Cl, in eV", "methods_and_checks": ["Plane-wave PAW DFT in VASP 6.6.1, as the difference of total energies with and without a core hole, corrected on a surface for the hole's periodic images. Each functional takes the same structure, which r²SCAN+rVV10 in our DFT code relaxed, mostly from a learned potential's proposal. Each element's binding energies are tied to one measured line, so the functionals' agreement on their size shows little, and it's their changes between members that test them. The runs have a frozen core, and on our test molecules r²SCAN's 2p shifts of Al, Si, P and S were on average 6 to 7% larger than all-electron PySCF's, by up to 0.6 eV, and some metals' were off by as large a share or more. A small shift whose initial- and final-state parts nearly cancel can be off by a larger one. A member with unlike atoms of an element gives the sort that its note names. Unless the quantity names an element, that atom can be of another element from one member to the next, as the one that binds comes first. Outside metals each face has its own zero, its vacuum level, so a change of binding energy between faces includes that of their potentials, and spectra wouldn't show it as it stands. Members can differ in their site and coverage, and their own records have the known errors."], "members": [{"member": "bare C54-TiSi₂(001)", "note": "2p3/2 of Si in SiH2Cl2, bonded to 2 H and 2 Cl, and to Ti and 2 Si of the surface; counted from free SiH2Cl2's Si bonded to 2 H and 2 Cl; its sort is unchecked against measurements", "r²SCAN": -4.06, "RPBE": -4.05, "PBEsol": -3.9}, {"member": "bare NiSi(010), in the setting Pnma, whose b is the shortest axis", "note": "2p3/2 of Si in SiH2Cl2, bonded to 2 H and 2 Cl, and to Si of the surface; counted from free SiH2Cl2's Si bonded to 2 H and 2 Cl; its sort is unchecked against measurements", "r²SCAN": -3.52, "RPBE": -3.56, "PBEsol": -3.4}, {"member": "bare NiAl(110)", "note": "2p3/2 of Si in SiH2Cl2, bonded to 2 H and 2 Cl, and to 2 Ni of the surface; counted from free SiH2Cl2's Si bonded to 2 H and 2 Cl; its own record has a doubt; its sort is unchecked against measurements", "r²SCAN": -2.57, "RPBE": -2.67, "PBEsol": -2.52}, {"member": "bare RuAl(110)", "note": "2p3/2 of Si in SiH2Cl2, bonded to 2 H and 2 Cl; counted from free SiH2Cl2's Si bonded to 2 H and 2 Cl; its sort is unchecked against measurements", "r²SCAN": -1.63, "RPBE": -1.82, "PBEsol": -1.71}], "agreement": {"margin": 0.1, "all methods": {"on_each_member's_sign": {"agree": 4, "disagree": 0}, "on_each_pair's_order": {"agree": 6, "disagree": 0}}, "RPBE against r²SCAN": {"on_each_member's_sign": {"agree": 4, "disagree": 0}, "on_each_pair's_order": {"agree": 6, "disagree": 0}, "mean_difference": -0.08, "mean_absolute_difference_as_percent_of_the_mean_size": 2.9, "mean_absolute_difference_in_changes_between_members_as_percent_of_their_mean_size": 8.0}, "PBEsol against r²SCAN": {"on_each_member's_sign": {"agree": 4, "disagree": 0}, "on_each_pair's_order": {"agree": 6, "disagree": 0}, "mean_difference": 0.0625, "mean_absolute_difference_as_percent_of_the_mean_size": 3.5, "mean_absolute_difference_in_changes_between_members_as_percent_of_their_mean_size": 9.6}}}, {"quantity": "Cl 2p3/2 binding energy from the Fermi level, in eV", "methods_and_checks": ["Plane-wave PAW DFT in VASP 6.6.1, as the difference of total energies with and without a core hole, corrected on a surface for the hole's periodic images. Each functional takes the same structure, which r²SCAN+rVV10 in our DFT code relaxed, mostly from a learned potential's proposal. Each element's binding energies are tied to one measured line, so the functionals' agreement on their size shows little, and it's their changes between members that test them. The runs have a frozen core, and on our test molecules r²SCAN's 2p shifts of Al, Si, P and S were on average 6 to 7% larger than all-electron PySCF's, by up to 0.6 eV, and some metals' were off by as large a share or more. A small shift whose initial- and final-state parts nearly cancel can be off by a larger one. A member with unlike atoms of an element gives the sort that its note names. Unless the quantity names an element, that atom can be of another element from one member to the next, as the one that binds comes first. Outside metals each face has its own zero, its vacuum level, so a change of binding energy between faces includes that of their potentials, and spectra wouldn't show it as it stands. Members can differ in their site and coverage, and their own records have the known errors."], "members": [{"member": "bare C54-TiSi₂(001)", "note": "2p3/2 of Cl in SiH2Cl2, bonded to Si; its sort is unchecked against measurements", "r²SCAN": 198.81, "RPBE": 198.81, "PBEsol": 198.82}, {"member": "bare NiSi(010), in the setting Pnma, whose b is the shortest axis", "note": "2p3/2 of Cl in SiH2Cl2, bonded to Si, and to Ni of the surface; its sort is unchecked against measurements", "r²SCAN": 198.57, "RPBE": 198.59, "PBEsol": 198.61}, {"member": "bare NiAl(110)", "note": "2p3/2 of Cl in SiH2Cl2, bonded to Si; its own record has a doubt; its sort is unchecked against measurements", "r²SCAN": 199.19, "RPBE": 199.2, "PBEsol": 199.2}, {"member": "bare RuAl(110)", "note": "2p3/2 of Cl in SiH2Cl2, bonded to Si, and to Ru of the surface; its sort is unchecked against measurements", "r²SCAN": 200.63, "RPBE": 200.56, "PBEsol": 200.53}], "agreement": {"margin": 0.1, "all methods": {"on_each_member's_sign": {"agree": 4, "disagree": 0}, "on_each_pair's_order": {"agree": 6, "disagree": 0}}, "RPBE against r²SCAN": {"on_each_member's_sign": {"agree": 4, "disagree": 0}, "on_each_pair's_order": {"agree": 6, "disagree": 0}, "mean_difference": -0.01, "mean_absolute_difference_as_percent_of_the_mean_size": 0.0, "mean_absolute_difference_in_changes_between_members_as_percent_of_their_mean_size": 4.3}, "PBEsol against r²SCAN": {"on_each_member's_sign": {"agree": 4, "disagree": 0}, "on_each_pair's_order": {"agree": 6, "disagree": 0}, "mean_difference": -0.01, "mean_absolute_difference_as_percent_of_the_mean_size": 0.0, "mean_absolute_difference_in_changes_between_members_as_percent_of_their_mean_size": 6.4}}}, {"quantity": "shift from free SiH2Cl2's Cl bonded to Si, in eV", "methods_and_checks": ["Plane-wave PAW DFT in VASP 6.6.1, as the difference of total energies with and without a core hole, corrected on a surface for the hole's periodic images. Each functional takes the same structure, which r²SCAN+rVV10 in our DFT code relaxed, mostly from a learned potential's proposal. Each element's binding energies are tied to one measured line, so the functionals' agreement on their size shows little, and it's their changes between members that test them. The runs have a frozen core, and on our test molecules r²SCAN's 2p shifts of Al, Si, P and S were on average 6 to 7% larger than all-electron PySCF's, by up to 0.6 eV, and some metals' were off by as large a share or more. A small shift whose initial- and final-state parts nearly cancel can be off by a larger one. A member with unlike atoms of an element gives the sort that its note names. Unless the quantity names an element, that atom can be of another element from one member to the next, as the one that binds comes first. Outside metals each face has its own zero, its vacuum level, so a change of binding energy between faces includes that of their potentials, and spectra wouldn't show it as it stands. Members can differ in their site and coverage, and their own records have the known errors."], "members": [{"member": "bare C54-TiSi₂(001)", "note": "2p3/2 of Cl in SiH2Cl2, bonded to Si; counted from free SiH2Cl2's Cl bonded to Si; its sort is unchecked against measurements", "r²SCAN": -3.88, "RPBE": -3.91, "PBEsol": -3.79}, {"member": "bare NiSi(010), in the setting Pnma, whose b is the shortest axis", "note": "2p3/2 of Cl in SiH2Cl2, bonded to Si, and to Ni of the surface; counted from free SiH2Cl2's Cl bonded to Si; its sort is unchecked against measurements", "r²SCAN": -3.17, "RPBE": -3.26, "PBEsol": -3.11}, {"member": "bare NiAl(110)", "note": "2p3/2 of Cl in SiH2Cl2, bonded to Si; counted from free SiH2Cl2's Cl bonded to Si; its own record has a doubt; its sort is unchecked against measurements", "r²SCAN": -2.44, "RPBE": -2.57, "PBEsol": -2.44}, {"member": "bare RuAl(110)", "note": "2p3/2 of Cl in SiH2Cl2, bonded to Si, and to Ru of the surface; counted from free SiH2Cl2's Cl bonded to Si; its sort is unchecked against measurements", "r²SCAN": -1.08, "RPBE": -1.24, "PBEsol": -1.13}], "agreement": {"margin": 0.1, "all methods": {"on_each_member's_sign": {"agree": 4, "disagree": 0}, "on_each_pair's_order": {"agree": 6, "disagree": 0}}, "RPBE against r²SCAN": {"on_each_member's_sign": {"agree": 4, "disagree": 0}, "on_each_pair's_order": {"agree": 6, "disagree": 0}, "mean_difference": -0.102, "mean_absolute_difference_as_percent_of_the_mean_size": 3.9, "mean_absolute_difference_in_changes_between_members_as_percent_of_their_mean_size": 4.7}, "PBEsol against r²SCAN": {"on_each_member's_sign": {"agree": 4, "disagree": 0}, "on_each_pair's_order": {"agree": 6, "disagree": 0}, "mean_difference": 0.025, "mean_absolute_difference_as_percent_of_the_mean_size": 1.9, "mean_absolute_difference_in_changes_between_members_as_percent_of_their_mean_size": 5.3}}}, {"quantity": "shift from the substrate's own line, of a surface atom that the species has changed, in eV", "methods_and_checks": ["Plane-wave PAW DFT in VASP 6.6.1, as the difference of total energies with and without a core hole, corrected on a surface for the hole's periodic images. Each functional takes the same structure, which r²SCAN+rVV10 in our DFT code relaxed, mostly from a learned potential's proposal. Each element's binding energies are tied to one measured line, so the functionals' agreement on their size shows little, and it's their changes between members that test them. The runs have a frozen core, and on our test molecules r²SCAN's 2p shifts of Al, Si, P and S were on average 6 to 7% larger than all-electron PySCF's, by up to 0.6 eV, and some metals' were off by as large a share or more. A small shift whose initial- and final-state parts nearly cancel can be off by a larger one. A member with unlike atoms of an element gives the sort that its note names. Unless the quantity names an element, that atom can be of another element from one member to the next, as the one that binds comes first. Outside metals each face has its own zero, its vacuum level, so a change of binding energy between faces includes that of their potentials, and spectra wouldn't show it as it stands. Members can differ in their site and coverage, and their own records have the known errors."], "members": [{"member": "bare C54-TiSi₂(001)", "note": "2p3/2 of surface Ti bonded to H and 8 Si, and to Si of the species; its sort is unchecked against measurements", "r²SCAN": 0.56, "RPBE": 0.51, "PBEsol": 0.49}, {"member": "bare NiSi(010), in the setting Pnma, whose b is the shortest axis", "note": "2p3/2 of surface Ni bonded to 4 Si, and to Cl of the species; its sort is unchecked against measurements", "r²SCAN": -0.87, "RPBE": -0.85, "PBEsol": -0.83}, {"member": "bare NiAl(110)", "note": "2p3/2 of surface Ni bonded to H, 6 Al and 4 Ni, and to Si of the species; its own record has a doubt; its sort is unchecked against measurements", "r²SCAN": 0.56, "RPBE": 0.52, "PBEsol": 0.5}, {"member": "bare RuAl(110)", "note": "3d5/2 of surface Ru bonded to 6 Al and 4 Ru, and to Cl of the species; its sort is unchecked against measurements", "r²SCAN": 0.0, "RPBE": -0.01, "PBEsol": 0.02}], "agreement": {"margin": 0.1, "all methods": {"on_each_member's_sign": {"agree": 3, "disagree": 0, "too_close_to_tell": 1}, "on_each_pair's_order": {"agree": 5, "disagree": 0, "too_close_to_tell": 1}}, "RPBE against r²SCAN": {"on_each_member's_sign": {"agree": 3, "disagree": 0, "too_close_to_tell": 1}, "on_each_pair's_order": {"agree": 5, "disagree": 0, "too_close_to_tell": 1}, "mean_difference": -0.02, "mean_absolute_difference_as_percent_of_the_mean_size": 6.0, "mean_absolute_difference_in_changes_between_members_as_percent_of_their_mean_size": 4.9}, "PBEsol against r²SCAN": {"on_each_member's_sign": {"agree": 3, "disagree": 0, "too_close_to_tell": 1}, "on_each_pair's_order": {"agree": 5, "disagree": 0, "too_close_to_tell": 1}, "mean_difference": -0.0175, "mean_absolute_difference_as_percent_of_the_mean_size": 9.5, "mean_absolute_difference_in_changes_between_members_as_percent_of_their_mean_size": 8.5}}}]}